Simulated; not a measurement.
{"material": "AlN with Zn on 16.7% of the cation sites and Ti on 16.7% of the cation sites, as a (0001) film at +2% biaxial strain", "series": ["AlN with 8 X on cation sites and 8 Ti on cation sites, in a cell of 48 formula units, as a film at +2% strain: the element X changes", "AlN with n Zn on cation sites and n Ti on cation sites, in a cell of 48 formula units, as a film at +2% strain: the number n changes", "AlN with 8 Zn on cation sites and 8 Ti on cation sites, in a cell of 48 formula units, as a film: the strain changes", "AlN with 8 Zn on cation sites and 8 X on cation sites, in a cell of 48 formula units, as a film at +2% strain: the element X changes"], "method": "Plane-wave PAW DFT in our DFT code, with static nuclei, in a neutral periodic cell of 48 formula units, Al32Zn8Ti8N48. Structures were searched with the learned potential PET-MAD, which also proposed the steps, and relaxed on r²SCAN+rVV10's forces at the k-point (¼, ¼, ¼). Values in r²SCAN, PBEsol and LDA are each relaxed again in that functional, on its own lattice, and HSE06's are single points on the r²SCAN+rVV10 structures. Energies, gaps and charges are taken on four k-points that include Γ, after a search for lower electronic states, which also tries spin in the main method, and in the others if the gap is narrow. A gap is between the last filled and the first empty level there, a defect's included. The smooth cutoff is centred at 570 eV, or 510 eV in HSE06. The film is a bulk cell with no surfaces, whose plane is held at this strain from the same composition's stress-free wurtzite phase (positive is tensile). Its height is free. The cations are in one fixed quasi-random arrangement. Coordinations are Hoppe's effective ones, with their weighted bond lengths. The layered structure is the wurtzite's own cell, relaxed with each column's mean buckling held at zero, so it needn't be a minimum. Two cells' levels are lined up by the mean electrostatic potential at their N atoms. There is no vibrational, surface or interface energy.", "known_errors": ["The checks against measurements give mean differences, for r²SCAN+rVV10 unless another method is named. Our marks were set beforehand. A value's is in brackets, and changes between compositions or stresses have to be within 50% of their size, with 80% going the right way.", "The lattice constant a, against AlScN and GaScN films: 0.8% off on 13 values (mark 1%); the changes are 31% off; 9 of 9 go the right way. This met our marks.", "The ratio c/a, against AlScN, AlBN, GaScN and ZnMgO films: 0.9% off on 20 values (mark 1.5%); the changes are 33% off; 12 of 12 go the right way. This met our marks.", "The HSE06 gap, against AlScN, AlBN, AlYN and ZnMgO films: 12% off on 13 values (mark 10%); the changes are 39% off; 7 of 8 go the right way. This missed our marks.", "The dopant's share past which rock salt is lower than wurtzite, against where it first appears in films: 33% off on 4 values (mark 25%). This missed our marks. It's 49% against 35 to 40% in AlScN, 37% against 58% in ZnMgO, and 19% against 30% in AlCrN.", "Other dopants weren't checked, nor the effects of vacancies or strain.", "VASP's r²SCAN+rVV10 differs by 1% on 7 energies (of 339 meV per formula unit on average).", "In undoped crystals, on 33 energies (of 350 meV per formula unit on average), the differences from the RPA are 3% for r²SCAN+rVV10, 5% for r²SCAN, 9% for PBEsol, 6% for LDA and 4% for HSE06.", "A doped cell's stress-free phases are searched twice, the second time harder. So a lower form may remain.", "Another quasi-random arrangement of the dopants changed 36 energies between phases by 5% on average, and 27 meV per formula unit at most."], "energy_over_the_wurtzite_phase_meV_per_formula_unit": {"layered hexagonal (held flat)": {"r²SCAN+rVV10": 198.9, "r²SCAN": 208.1, "PBEsol": 169.0, "LDA": 166.2, "HSE06": 204.6, "methods_agree_on_the_sign": "yes"}}, "lowest_of_these": {"r²SCAN+rVV10": "wurtzite", "r²SCAN": "wurtzite", "PBEsol": "wurtzite", "LDA": "wurtzite", "HSE06": "wurtzite"}, "changes": {"from": "AlN with Zn on 16.7% of the cation sites and Ti on 16.7% of the cation sites, as a (0001) film at 0% biaxial strain", "the layered hexagonal (held flat) phase's energy over the wurtzite phase's, in meV per formula unit": {"r²SCAN+rVV10": -129.0, "r²SCAN": -126.4, "PBEsol": -124.3, "LDA": -130.2, "HSE06": -126.9, "methods_agree_on_the_sign": "yes"}, "the wurtzite phase's gap, in eV": {"r²SCAN+rVV10": 0.04, "r²SCAN": 0.04, "PBEsol": 0.04, "LDA": 0.02, "HSE06": 0.06, "methods_agree_on_the_sign": "too close to tell"}, "the wurtzite phase's last filled and first empty levels, in eV": {"HSE06": [0.0, 0.06]}}, "phases": {"wurtzite": {"search": "PET-MAD relaxed 17 starts, of which 17 kept this phase, and r²SCAN+rVV10 refined 1.", "r²SCAN+rVV10": {"a_A": 3.227, "c_A": 4.94, "c_over_a": 1.531, "mean_u": 0.3911, "least_and_most_buckling_of_a_column_A": [0.4, 0.62], "volume_per_cation_site_A3": 22.28, "by_element": {"Al": {"coordination": 3.9, "bond_A": 1.906, "bader_charge_e": 2.5}, "Zn": {"coordination": 3.9, "bond_A": 2.043, "bader_charge_e": 1.11}, "Ti": {"coordination": 3.9, "bond_A": 1.934, "bader_charge_e": 2.05}, "N": {"coordination": 3.9, "bond_A": 1.927, "bader_charge_e": -2.19}}, "mean_stress_in_the_plane_GPa": 7.1}, "r²SCAN": {"a_A": 3.231, "c_A": 4.953}, "PBEsol": {"a_A": 3.232, "c_A": 4.934}, "LDA": {"a_A": 3.205, "c_A": 4.887}, "gap_eV": {"r²SCAN+rVV10": 1.61, "r²SCAN": 1.62, "PBEsol": 1.39, "LDA": 1.34, "HSE06": 2.55}}, "layered hexagonal (held flat)": {"r²SCAN+rVV10": {"a_A": 3.227, "c_A": 4.404, "c_over_a": 1.365, "mean_u": 0.5, "least_and_most_buckling_of_a_column_A": [0.0, 0.0], "volume_per_cation_site_A3": 19.86, "by_element": {"Al": {"coordination": 3.9, "bond_A": 1.879, "bader_charge_e": 2.52}, "Zn": {"coordination": 3.9, "bond_A": 1.985, "bader_charge_e": 1.15}, "Ti": {"coordination": 4.1, "bond_A": 1.93, "bader_charge_e": 2.04}, "N": {"coordination": 3.9, "bond_A": 1.901, "bader_charge_e": -2.21}}, "mean_stress_in_the_plane_GPa": -16.5}, "r²SCAN": {"a_A": 3.231, "c_A": 4.418}, "PBEsol": {"a_A": 3.232, "c_A": 4.402}, "LDA": {"a_A": 3.205, "c_A": 4.355}, "gap_eV": {"r²SCAN+rVV10": 0.38, "r²SCAN": 0.41, "PBEsol": 0.18, "LDA": 0.12, "HSE06": 1.3}, "last_filled_and_first_empty_levels'_shifts_from_the_wurtzite_phase_eV": {"HSE06": [0.83, -0.42]}}}, "r²SCAN+rVV10_structure_of_the_wurtzite_phase": {"cell_A": [[9.681, 0.0, 0.0], [0.0, 11.178, 0.0], [0.0, 0.0, 9.881]], "fractional_positions": {"Al": "0.9958 0.0026 0.0004; 0.1653 0.2457 0.0024; 0.0031 0.1634 0.2521; 0.9953 0.0027 0.5039; 0.1663 0.2470 0.5052; 0.9996 0.1677 0.7507; 0.1644 0.4124 0.7466; 0.9960 0.6703 0.2544; 0.1650 0.9247 0.2514; 0.9984 0.4986 0.5080; 0.9924 0.6678 0.7456; 0.1649 0.9235 0.7495; 0.3307 0.1646 0.2516; 0.5014 0.4095 0.2505; 0.5011 0.2461 0.5057; 0.3340 0.4982 0.0020; 0.5039 0.7514 0.9937; 0.5016 0.9252 0.2553; 0.5068 0.7558 0.5031; 0.5009 0.9161 0.7513; 0.8340 0.2447 0.9973; 0.6654 0.1624 0.2527; 0.6674 0.9998 0.5009; 0.8332 0.2448 0.5030; 0.6674 0.1639 0.7483; 0.8307 0.4140 0.7483; 0.6630 0.4991 0.9953; 0.8323 0.9235 0.2545; 0.6680 0.4991 0.5044; 0.8315 0.7548 0.5018; 0.6687 0.6671 0.7523; 0.8330 0.9200 0.7519", "Zn": "0.1673 0.4084 0.2533; 0.3405 0.9977 0.0006; 0.3406 0.0053 0.5039; 0.3340 0.1614 0.7478; 0.5043 0.4130 0.7472; 0.3379 0.6710 0.7482; 0.6671 0.9963 0.0003; 0.8252 0.7585 0.9978", "Ti": "0.0004 0.4990 0.9921; 0.1636 0.7544 0.9941; 0.1643 0.7545 0.5010; 0.4987 0.2489 0.9923; 0.3356 0.6678 0.2363; 0.3326 0.4966 0.4998; 0.8355 0.4127 0.2466; 0.6708 0.6685 0.2447", "N": "0.9984 0.0009 0.1947; 0.1637 0.2400 0.1920; 0.9986 0.1666 0.4438; 0.1609 0.4179 0.4565; 0.9992 0.0040 0.6937; 0.1543 0.2537 0.6937; 0.9996 0.1684 0.9445; 0.1698 0.4155 0.9447; 0.9921 0.5090 0.1888; 0.1590 0.7530 0.1965; 0.9957 0.6629 0.4471; 0.1491 0.9117 0.4418; 0.9969 0.5001 0.7009; 0.1522 0.7558 0.6925; 0.0043 0.6613 0.9389; 0.1548 0.9146 0.9434; 0.3326 0.9984 0.2099; 0.5022 0.2476 0.1952; 0.3328 0.1814 0.4412; 0.5071 0.4152 0.4429; 0.3324 0.9858 0.7021; 0.5109 0.2439 0.6917; 0.3314 0.1749 0.9560; 0.4975 0.4207 0.9578; 0.3443 0.5018 0.1981; 0.5039 0.7546 0.1939; 0.3390 0.6707 0.4369; 0.5134 0.9113 0.4422; 0.3226 0.4973 0.6866; 0.5126 0.7509 0.6903; 0.3329 0.6658 0.9674; 0.5024 0.9052 0.9390; 0.6680 0.0014 0.2071; 0.8343 0.2469 0.1936; 0.6689 0.1674 0.4440; 0.8354 0.4153 0.4421; 0.6688 0.0002 0.6925; 0.8340 0.2506 0.6944; 0.6706 0.1751 0.9405; 0.8301 0.4140 0.9470; 0.6672 0.4952 0.1942; 0.8347 0.7543 0.2095; 0.6689 0.6642 0.4397; 0.8347 0.9178 0.4472; 0.6801 0.5062 0.6917; 0.8321 0.7516 0.6932; 0.6587 0.6588 0.9463; 0.8440 0.9226 0.9383"}}, "run_times": ["one phase's search with PET-MAD, and its r²SCAN+rVV10 relaxations in our DFT code, 2 runs (96 atoms): 131 to 194 s each on 8 vCPUs (AMD EPYC).", "one phase's r²SCAN+rVV10 relaxations in our DFT code as a clamped film, with starts and steps from PET-MAD (96 atoms): 135 s on 8 vCPUs (Intel Xeon).", "one route's r²SCAN+rVV10 relaxations and elastic bands in our DFT code, with starts and steps from PET-MAD (96 atoms): 525 s on 8 vCPUs (AMD EPYC 9755).", "r²SCAN+rVV10 single points in our DFT code, with a search for lower electronic states and Bader charges (96 atoms): 824 s on 8 vCPUs (AMD EPYC 9755).", "the phases, bands and saddle relaxed again in r²SCAN, in our DFT code, with steps from PET-MAD (96 atoms): 434 s on 8 vCPUs (AMD EPYC 9755).", "r²SCAN single points in our DFT code, with a search for lower electronic states (96 atoms): 769 s on 8 vCPUs (AMD EPYC 9755).", "the phases, bands and saddle relaxed again in PBEsol, in our DFT code, with steps from PET-MAD (96 atoms): 480 s on 8 vCPUs (AMD EPYC 9755).", "PBEsol single points in our DFT code, with a search for lower electronic states (96 atoms): 216 s on 8 vCPUs (AMD EPYC 9755).", "the phases, bands and saddle relaxed again in LDA, in our DFT code, with steps from PET-MAD (96 atoms): 429 s on 8 vCPUs (AMD EPYC 9755).", "LDA single points in our DFT code, with a search for lower electronic states (96 atoms): 242 s on 8 vCPUs (AMD EPYC 9755).", "HSE06 single points in our DFT code, with a search for lower electronic states (96 atoms): 75 s on one H100."]}